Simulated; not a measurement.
{"formula": "CsRb2H3", "space_group": "P-3m1", "property": "electric field gradients and quadrupole couplings", "method": {"name": "r²SCAN+rVV10", "program": "dft", "known_error": "In our tests on 74 crystals, 83 quadrupole couplings of various elements lay typically 10% from the measured ones, and within 25% four times in five, though small ones can be far off."}, "notes": ["The gradients are for atoms at rest. Vzz is the tensor's principal value of largest size. A coupling is the size of eQVzz/h, for the isotope's tabulated quadrupole moment Q (Stone, IAEA, INDC(NDS)-0833, 2021). A site's number counts its element's sites in the structure's order.", "Our tests had no ²H.", "The remaining notes are on the crystal's structure and ground state.", "The gap in r²SCAN+rVV10 is typically 20 to 30% too narrow, by our tests."], "structure": {"cell": {"a": 4.274, "c": 10.552}, "sites": [["Cs", "1a", 0, 0, 0], ["Rb", "2d", "1/3", "2/3", 0.3394], ["H", "1b", 0, 0, 0.5], ["H", "2d", "1/3", "2/3", 0.8196]], "relaxed_in": "r²SCAN+rVV10", "starting_structure": "a calculated one from the Open Quantum Materials Database"}, "values": {"sites": {"Cs": {"Vzz_1e21_V_per_m2": -5.38, "asymmetry": 0.0, "isotope": "133Cs", "quadrupole_coupling_size_MHz": 0.446, "highest_NQR_line_MHz": 0.096}, "Rb": {"Vzz_1e21_V_per_m2": 1.02, "asymmetry": 0.0, "Vzz_axis": "along c", "isotope": "87Rb", "quadrupole_coupling_size_MHz": 3.3, "highest_NQR_line_MHz": 1.65}, "H1": {"Vzz_1e21_V_per_m2": -0.006, "asymmetry": 0.0, "isotope": "2H", "quadrupole_coupling_size_MHz": 0.0004, "highest_NQR_line_MHz": 0.0003}, "H2": {"Vzz_1e21_V_per_m2": 0.0}}}, "ground_state": {"method": "r²SCAN+rVV10", "program": "dft", "energy_above_hull_meV_per_atom": 5, "magnetic_order": "none"}, "notes_on_the_results": {"notes": ["At H2, Vzz is under 0.005 in size, and is counted as zero."]}, "run_times": {"this_property": ["r²SCAN+rVV10 single point with electric field gradients (6 atoms, 243 k-points): 10 s on 4 vCPUs (Intel Xeon)."]}}